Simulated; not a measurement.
{"formula": "Gd3ZnO", "space_group": "Pm-3m", "property": "plasma frequency and Fermi velocity", "method": {"name": "r²SCAN", "program": "The DFT code and BoltzTraP2 26.3.1", "known_error": "In our tests on 28 metals, its plasma frequencies missed the measured ones by 13% in the median and were mostly too high, most of all in the magnets Fe and FeSn, at 1.7 and 2.6 times the measured."}, "notes": ["BoltzTraP2 interpolated the bands from 605 irreducible k-points. The sums over the Fermi surface are at 300 K, without spin–orbit coupling, averaged over magnetic domains. The plasma frequency is Drude's, unscreened. All electrons are taken to have one mean free path λ, which isn't calculated. Correlations that make electrons heavier are left out.", "These are the figures of the magnetic order that is given, and can change much with that order.", "The remaining notes are on the crystal's structure and ground state.", "r²SCAN can choose the wrong magnetic order in a metal."], "caution": "The crystal's structure or ground state is in some doubt; see the notes after the results.", "values": {"plasma_frequency_eV": 2.7, "rms_fermi_velocity_1e5_m_per_s": 3.47, "resistivity_times_mean_free_path_1e-16_ohm_m2": 25.1}, "structure": {"cell": {"a": 4.776}, "sites": [["Gd", "3c", 0, 0.5, 0.5], ["Zn", "1a", 0, 0, 0], ["O", "1b", 0.5, 0.5, 0.5]], "relaxed_in": "r²SCAN", "starting_structure": "a calculated one from the Alexandria database"}, "ground_state": {"method": "r²SCAN", "program": "dft", "energy_above_hull_meV_per_atom": 79, "magnetic_order": "antiferromagnetic"}, "notes_on_the_results": {"notes": ["On their own k-mesh, these sums have 0.51 states per eV and atom at the Fermi level.", "The remaining notes are on the crystal's structure and ground state.", "In its magnetic order, a distortion strains the crystal by up to 0.4% and shifts atoms by up to 0.03 Å, which is averaged out in the structure that is given."]}, "run_times": {"this_property": ["r²SCAN single point with band energies, 7 runs (10 atoms, 432 k-points, spin-polarised): from 22 s (bands at 50 k-points) to 3.1 min (bands at 605 k-points) on 16 vCPUs (AMD EPYC), summing to 9.4 min.", "BoltzTraP2, band interpolation and Boltzmann transport, 4 runs (10 atoms, 14 bands): from 4 s (50 irreducible k-points) to 7 s (605 irreducible k-points) on 4 vCPUs (Intel Xeon), summing to 19 s.", "Together these used 2.5 vCPU-hours."]}}